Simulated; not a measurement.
{"formula": "LiTiO2", "space_group": "P-1", "property": "orbital make-up of the electronic states", "method": {"name": "r²SCAN+U (U = 1.4 eV on Ti), with Löwdin's projections of the states", "program": "our DFT code", "known_error": "In our tests on eleven compounds of Cr to Ni, VASP's U, which acts on other orbitals than our DFT code's, gave the d states 1 to 9 points more of the valence edge, in one made the lowest empty state another band's, and moved the d states' centre up by up to 0.4 eV and the anion's p down by up to 0.6 in the five where those were compared, while another choice of orbitals often changes a share by 10 to 60% of itself."}, "notes": ["Our DFT code projects the states on free atoms' orbitals, made orthogonal by Löwdin's method, and our own script averages over energy, so counts and shares are approximate.", "A shell's centre is the mean energy of the middle 80% of its filled states, over all its element's atoms, and its marks are the means around their 10% and 90% points. Its count includes its share of the bonds, so a formally empty shell has one too.", "What a shell has below the lowest energy that is counted, as in the 2s bands of N, O and F, is left out, so its count can be short.", "Energies are from the valence-band top, and states are counted down to −12 eV. A shell may have gaps between its marks, so its centre is a mean and needn't be a level. Weight in a distant band can pull a mark far out, and the centre too.", "The U lowers the filled states of the shell that it acts on and raises the empty ones, so these figures depend on its size.", "The shares of the highest filled and the lowest empty state are means over any states that are degenerate with them. Those within 0.3 eV can differ, since a flatter band nearby can outweigh that state.", "The rest of the states lies in shells that aren't named, such as most elements' outer s, or in no orbital, as between the atoms. Most metals' empty p shells aren't projected on, so their neighbours' counts and shares take in part of that weight.", "The remaining notes are on the crystal's structure and ground state.", "r²SCAN+U can choose the wrong magnetic order, or give one to a crystal that really has none.", "A U can give moments to a compound with one d electron that really has none, as it does the metal SrVO₃, and VO₂, whose ions really pair.", "With a U, an order of the d orbitals can distort a crystal far more than it really does."], "caution": "The crystal's structure or ground state is in some doubt; see the notes after the results.", "values": {"filled_shells": {"Ti 3d": {"electrons_per_atom": 2.2, "centre_eV": -3.79, "lower_mark_eV": -6.7, "upper_mark_eV": -0.2}, "O 2p": {"electrons_per_atom": 5.1, "centre_eV": -5.24, "lower_mark_eV": -6.7, "upper_mark_eV": -3.9}}, "shares_within_0.3_eV_of_the_valence_band_top_percent": {"Ti 3d": 81, "O 2p": 17, "the rest": 2}, "shares_within_0.3_eV_of_the_conduction_band_bottom_percent": {"Ti 3d": 87, "O 2p": 11, "the rest": 3}, "shares_of_the_highest_filled_state_percent": {"Ti 3d": 80, "O 2p": 19, "the rest": 1}, "shares_of_the_lowest_empty_state_percent": {"Ti 3d": 86, "O 2p": 11, "the rest": 3}, "other_spins_edge_below_the_valence_band_top_eV": 0.13, "other_spins_edge_above_the_conduction_band_bottom_eV": 0.03, "top_and_bottom_have_opposite_spins": false}, "structure": {"cell": {"a": 5.967, "b": 5.972, "c": 5.989, "alpha": 90.05, "beta": 119.78, "gamma": 119.75}, "sites": [["Li", "1a", 0, 0, 0], ["Li", "1b", 0, 0, 0.5], ["Li", "1d", 0.5, 0, 0], ["Li", "1e", 0.5, 0.5, 0], ["Ti", "1c", 0, 0.5, 0], ["Ti", "1f", 0.5, 0, 0.5], ["Ti", "1g", 0, 0.5, 0.5], ["Ti", "1h", 0.5, 0.5, 0.5], ["O", "2i", 0.0051, 0.2691, 0.2418], ["O", "2i", 0.0093, 0.7362, 0.265], ["O", "2i", 0.494, 0.7564, 0.2624], ["O", "2i", 0.4946, 0.7386, 0.7313]], "relaxed_in": "r²SCAN+U (U = 1.4 eV on Ti)", "starting_structure": "a calculated one from the Materials Project"}, "ground_state": {"method": "r²SCAN+U", "program": "our DFT code", "energy_above_hull_meV_per_atom": 23, "magnetic_order": "ferrimagnetic"}, "notes_on_the_results": {"notes": ["The remaining notes are on the crystal's structure and ground state.", "The crystal's structure is within 0.1 Å of space group I4_1/a.", "The crystal's relaxation began in space group Fd-3m with 16 atoms in the primitive cell, and didn't keep that symmetry.", "The crystal lies 23 meV per atom above another structure of this formula, one from the Materials Project in space group C2/c.", "Against the structure on which the magnetic orders were first compared, the lowest one's relaxation strains the crystal by up to 1.2% and shifts atoms by up to 0.08 Å.", "The electrons with a U may settle in several states, and this is the lowest that a search found in this cell."]}, "run_times": {"this_property": ["Our DFT code, r²SCAN+U single point with density of states (16 atoms, 252 k-points, 1,716-point k-mesh for the density of states, spin-polarised): 2.0 min on 16 vCPUs (AMD EPYC)."]}}